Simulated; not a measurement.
{"formula": "CdAs2", "space_group": "P4_12_12", "property": "relaxed structure and formation energy", "method": {"name": "r²SCAN+rVV10", "program": "dft"}, "notes": ["A learned potential took the relaxation's first steps, and DFT finished it. No distortion of lower symmetry was looked for, except any that an order of spins or orbitals brings, so the crystal may be unstable against one.", "The hull is built from a list of measured and predicted phases of these elements, in the same method. Most of those were relaxed by a learned potential and then loosely by DFT, which in a few left the potential's cell as it was.", "A label such as As1 counts that element's sites, in the structure's order.", "The formation energy is relative to hcp Cd and grey As.", "The gap in r²SCAN+rVV10 is typically 20 to 30% too narrow, by our tests."], "structure": {"cell": {"a": 5.607, "c": 20.621}, "sites": [["Cd", "8b", 0.1271, 0.3559, 0.299], ["As", "8b", 0.0069, 0.0255, 0.1269], ["As", "8b", 0.1844, 0.7104, 0.0605]], "relaxed_in": "r²SCAN+rVV10", "before_relaxation": {"source": "a guess, made by putting other elements into another crystal's structure, and relaxing or resizing it with learned potentials", "space_group": "P4_12_12", "cell": {"a": 5.636, "c": 20.726}, "sites": [["Cd", "8b", 0.1391, 0.3539, 0.2997], ["As", "8b", 0.0078, 0.0134, 0.1266], ["As", "8b", 0.1842, 0.6985, 0.0603]]}}, "values": {"formation_energy_eV_per_atom": -0.11, "energy_above_hull_meV_per_atom": 22, "cohesive_energy_eV_per_atom": 2.59, "band_gap_eV": 1.12, "gap_is_direct": false, "least_direct_gap_eV": 1.14, "density_g_per_cm3": 5.37, "volume_Å3_per_atom": 27.01, "magnetic_order": "none", "dimensions_of_bonding": 3, "is_polar": false, "nearest_neighbours_Å": {"As–As": 2.4, "Cd–As": 2.62}, "neighbours": {"Cd": "4 As at 2.62 to 2.68 Å [CdAs₄ tetrahedron, angles 98 to 125°]", "As1": "2 As at 2.40 and 2.45 Å and 2 Cd at 2.66 and 2.68 Å", "As2": "2 As at 2.40 and 2.45 Å and 2 Cd at 2.62 and 2.65 Å"}, "lowest_mixture_of_other_formulas": [{"formula": "CdAs4", "space_group": "P2_1/c", "share_of_atoms": 0.556, "formation_energy_eV_per_atom": -0.074, "structure_is_by_analogy": true}, {"formula": "CdAs", "space_group": "Pbca", "share_of_atoms": 0.444, "formation_energy_eV_per_atom": -0.146, "structure_is_from": "the Materials Project"}], "energy_above_that_mixture_meV_per_atom": -4}, "measured": ["Measured on CdAs2 (tetragonal, I4122): band gap 1.0 eV.", "Measured on CdAs2 (I4122): band gap 1.0 eV (approximate value, crystalline).", "Measured on CdAs2 (tetragonal, I4122): density 5.88 g/cm³.", "Measured on CdAs2 (tetragonal, I4122): density 5.64 g/cm³.", "Measured on CdAs2 (I4122): density 5.8 g/cm³ (directly measured).", "Measured on CdAs2 (I4122): formation enthalpy -18 kJ/mol.", "Measured on CdAs2 (tetragonal, I4122): formation enthalpy -17.5 kJ/mol (298 K).", "Measured on CdAs2 (I4122): formation enthalpy -23.4 kJ/mol (emf of a molten-salt cell)."], "notes_on_the_results": {"notes": ["Through its 4 As, Cd shares corners with 4 Cd (Cd–As–Cd 110 to 115°).", "The crystal lies 22 meV per atom above another structure of this formula, one from the Materials Project in space group I4_122. That structure has a formation energy of −0.132 eV per atom and 24.9 Å³ per atom, and is listed with 6 atoms in its primitive cell. On its own mesh of k-points, that structure's gap is 0.6 eV in r²SCAN+rVV10 (a full calculation, which looks between those k-points, may find it up to 1 eV narrower, or closed). The Materials Project or the COD lists a sample in that space group.", "The relaxed crystal is itself among the listed phases, one built by analogy with a form of CdP₂.", "No moments survive from a start with parallel spins.", "The band gap is indirect, from a point near k = (0.42, 0.42, 0) to M. At their nearest, the two edges' k-points lie 0.13 Å⁻¹ apart. The least direct gap lies at M. Here k is in the reciprocal axes of the conventional cell."], "on_the_method": {"known_error": "On compounds with a large volume per atom in our tests, it missed measured formation enthalpies by 0.06 eV per atom and volumes by 1.7% on average. Its competing phases and elements may have used any of our builds. Put on one zero, their energies agreed within 0.13 meV per atom in nine of ten, but about one magnetic run in fifty ended in another state."}}, "run_times": {"relaxation_and_ground_state": ["The learned potential PET-MAD, first guess at the structure, which DFT may not use (24 atoms): 11 s on 4 vCPUs (AMD EPYC).", "r²SCAN+rVV10 single point (24 atoms, 16 k-points, spin-polarised): 37 s on 4 vCPUs (AMD EPYC).", "r²SCAN+rVV10 single point (24 atoms, 64 k-points): 17 s on 16 vCPUs (AMD EPYC).", "r²SCAN+rVV10 relaxation (24 atoms, 16 k-points, 6 steps): 19 s on 16 vCPUs (AMD EPYC).", "r²SCAN+rVV10 single point with band energies, 2 runs (24 atoms, 16 k-points): 18 s (bands at 14 k-points) and 28 s (bands at 39 k-points) on 16 vCPUs (AMD EPYC).", "Together these used 25 vCPU-minutes."]}}